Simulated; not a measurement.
{"formula": "Ba2ZnN2", "space_group": "I4/mmm", "property": "point defect", "of": {"defect": "Zn on Ba's site"}, "method": {"name": "HSE06 supercell at one k-point, with the atoms held where r²SCAN left them after a search in PBEsol, and corrected for its size", "program": "VASP 6.6.1, with our DFT code for the band gap and the permittivities, our DFT code for the search for higher spins, and pydefect 0.10.1 for the correction"}, "notes": ["Charges from +2 to −2 were calculated, in a supercell of 60 atoms whose images lie 11.8 Å apart. There, at one mean-value k-point, away from Γ, VASP relaxed 18 defect structures with PBEsol, and then, with r²SCAN, the best at each charge that the defect held. A relaxation stops, often at its first step in the second functional, once it is predicted to gain under 4 meV more in the first or 8 meV in the second, and that gain is counted. One that runs out of steps may have up to 50 meV left. The size correction (after Kumagai and Oba) uses a static permittivity of 23 to 32 by axis.", "An electron that might trap itself beside it wasn't sought. This Zn has no valence electron left to give once the defect's charge is 0, so at +2 the further holes are on the host's atoms. Only the nearest neighbours are listed, so longer bonds may be left out."], "caution": "Some of these results are doubtful; see the notes after them.", "structure": {"cell": {"a": 4.175, "c": 12.904}, "sites": [["Ba", "4e", 0, 0, 0.3444], ["Zn", "2a", 0, 0, 0], ["N", "4e", 0, 0, 0.1409]], "relaxed_in": "r²SCAN", "starting_structure": "a measured one from the Crystallography Open Database"}, "values": {"host_band_gap_eV": 1.28, "stable_charges": [2, 0], "transition_levels": [{"charges": "+2/0", "above_valence_band_eV": null, "below_conduction_band_eV": null}]}, "ground_state": {"method": "r²SCAN", "program": "our DFT code", "energy_above_hull_meV_per_atom": 0, "magnetic_order": "none"}, "notes_on_the_results": {"notes": ["VASP then ran HSE06 on three of the defect's structures and on the perfect cell, with the atoms held. Those are the states that were stable in r²SCAN or might become so, and the hybrid hasn't tested any other charge. The valence-band top is the perfect cell's highest level, moved by r²SCAN's step from its k-point to the true top, and the gap of 1.3 eV is HSE06's by our DFT code.", "As the Fermi level rises through the gap, the defect's charge goes from +2 to 0. No negative state was found to be stable in the gap.", "At a charge of 0, it has 3 N at 2.03 to 2.07 Å, where Ba had 5 N at 2.63 to 2.96 Å (of which 2 N are now 4.12 to 4.16 Å away), and lies 1.1 Å off the site. At a charge of +2, it has 4 N at 1.96 to 3.13 Å, where Ba had 5 N at 2.63 to 2.96 Å (of which 1 N is now 4.14 Å away), and lies 0.9 Å off the site, and one N atom has moved 2.7 Å off its site, and two N have formed a bond of 1.26 Å.", "Where a closed shell's last filled and first empty orbitals lay close in energy and were at least partly localised, our DFT code relaxed it in r²SCAN both without spin and as a triplet. For the charge of +2, where they lay 0.67 eV apart, the triplet lies 0.09 eV higher than the closed shell. So the spin at +2 is unsure in r²SCAN. Our DFT code then ran HSE06 on both spins, each held at its own structure in r²SCAN. In HSE06 the triplet at +2 is 0.02 eV higher than the closed shell. That is too near for HSE06 to settle the spin. No state with opposed spins and no net moment was sought.", "At a charge of +2, HSE06 leaves a force of 1.0 eV/Å, net of any in the perfect cell, on an atom, so that state might gain up to some tenths of an eV by relaxing.", "That near the valence-band top, and at so high a charge, (+2/0) may not lie in the gap at all, given the error of the correction for the cell's size.", "With two or more holes, this defect may have a lower structure than the search found, since the atoms around it can then bond or move in more ways than were tried. So the values that this is likeliest to change aren't given, and the others are for the structures that were found.", "The remaining notes are on the crystal's structure and ground state.", "At its size, the gap in r²SCAN is typically 20 to 40% too narrow, by our tests, and can be under half the real one."], "on_the_method": {"known_error": "This sort of defect wasn't checked systematically, but donors' levels deeper than 0.1 eV were 0.3 eV from measured ones on average, and anion vacancies' 0.5 eV."}}, "run_times": {"this_property": ["Our DFT code, r²SCAN single point (5 atoms, 100 k-points): 3 s on 4 vCPUs (Intel Xeon 6975P-C).", "Our DFT code, HSE06 single point with band energies (5 atoms, 147 k-points, bands at 1 k-point): 31 s on 16 vCPUs (AMD EPYC).", "Our DFT code, r²SCAN single point with band energies (5 atoms, 147 k-points, bands at 4 k-points): 6 s on 4 vCPUs (AMD EPYC).", "Our DFT code, r²SCAN DFPT Γ-point phonons, permittivity and Born charges with their ground state (5 atoms, 400 k-points, further k-points of its own for the field's response): 21 s on 16 vCPUs (AMD EPYC).", "pydefect, finite-size charge corrections, 24 runs: 2 to 3 s each on 4 vCPUs, summing to 64 s.", "Our DFT code, r²SCAN relaxation of a supercell's atoms, to compare its spins, 2 runs (60 atoms, 1 k-point): 78 s (3 steps) and 6.2 min (spin-polarised, 7 steps) on 4 vCPUs (Intel Xeon).", "Our DFT code, HSE06 single point of a supercell, to compare its spins, 2 runs (60 atoms, 1 k-point): 2.7 min and 12 min (spin-polarised) on 4 vCPUs (Intel Xeon).", "Its runs, timed or not, include those on the perfect crystal, and the semilocal search for the defect's structures."]}}